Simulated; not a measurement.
{"formula": "Rb2LiPdF6", "space_group": "I4/mmm", "property": "magnetic ground state among collinear orders", "method": {"name": "r²SCAN", "program": "dft", "known_error": "On insulators without a U in our tests, it told rightly whether a magnet has a net moment or is an antiferromagnet in 124 of 135, missed measured ordered moments by 0.4 μB on average, and gave an order to 9 of 22 that really have none. Its competing phases and elements may have used any of our builds. Put on one zero, their energies agreed within 0.13 meV per atom in nine of ten, but about one magnetic run in fifty ended in another state."}, "notes": ["The moments are spins alone, and a site's is that within a sphere whose radius is about 0.4 of its atom's shortest bond.", "A label such as F1 counts that element's sites, in the structure's order."], "caution": "Some of these results are doubtful; see the notes after them.", "structure": {"cell": {"a": 5.852, "c": 8.336}, "sites": [["Rb", "4d", 0, 0.5, 0.25], ["Li", "2a", 0, 0, 0], ["Pd", "2b", 0, 0, 0.5], ["F", "4e", 0, 0, 0.236], ["F", "8h", 0.262, 0.262, 0]], "relaxed_in": "r²SCAN", "starting_structure": "a calculated one from the Alexandria database"}, "values": {"magnetic_order": "antiferromagnetic", "kind_of_order_is_decided_in_this_method": true, "net_moment_μB_per_formula_unit": 0.0, "site_moments_μB": {"Pd": [0.61, -0.61], "F1": [0.12, -0.12]}, "list_of_orders_from_another_structure_or_filling": [{"order": "the ground state's order (spins opposed in 2/3 of the Pd–Pd pairs at 5.86 Å)", "energy_meV_per_magnetic_atom": -4.5}, {"order": "spins opposed in half of the Pd–Pd pairs at 5.86 Å", "energy_meV_per_magnetic_atom": -1.9}, {"order": "parallel spins", "energy_meV_per_magnetic_atom": 0}, {"order": "no moments", "energy_meV_per_magnetic_atom": 355}]}, "ground_state": {"method": "r²SCAN", "program": "dft", "energy_above_hull_meV_per_atom": 13}, "notes_on_the_results": {"notes": ["By their coarse meshes of k-points, the list's energies can be several meV off.", "The runs in the list of orders had another structure, spin state or filling of the orbitals than the ground state, so their energies don't measure the coupling of its spins.", "Spins are opposed in all of the Pd–Pd pairs at 5.85 Å and in half at 5.87 Å. The spins form alternating (110) layers, 4.1 Å apart.", "This is the lowest state found from five collinear starts. The list's distances and energies, per Pd, are from rougher runs with fewer k-points, on the structure to which parallel spins first relaxed. With the two compared states relaxed and with the full k-points, this state lies 0.8 meV per Pd below parallel spins. The list leaves out further states, from +1.4 up. In the list, the state at +355 is a metal.", "Parallel spins gain 55 meV per Pd by a distortion that changes the crystal's symmetry, to which an opposed order led, and the comparison allows for that.", "Without a U, the gap in r²SCAN of a compound with moments on an open d shell can be several times too narrow."]}}